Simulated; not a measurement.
{"formula": "RbLiSeF6", "space_group": "P312", "property": "effective masses", "method": {"name": "r²SCAN without spin–orbit coupling or phonons, as the bare bands' conductivity masses, averaged over each edge's carriers at 300 K", "program": "The DFT code and BoltzTraP2 26.3.1", "known_error": "We have no test on bands as narrow as its holes', whose masses depend strongly on the functional, and whose real carriers often hop as small polarons, while in our tests the electrons' masses of 12 semiconductors were 8% off HSE06's."}, "notes": ["A carrier's mass is the harmonic mean over directions.", "The distance to the next band is the least at one k-point, among the states within 0.1 eV of the edge.", "Coordinates of k are in the reciprocal axes of the conventional cell.", "The remaining notes are on the crystal's structure and ground state.", "The gap of a halide in r²SCAN is typically 25 to 35% too narrow, by our tests."], "values": {"electron_mass_mₑ": 1.8, "electron_masses_by_direction_mₑ": {"in the ab plane": 1.6, "along c": 2.4}, "electron_density_of_states_mass_mₑ": 1.7, "effective_density_of_conduction_states_at_300_K_per_cm3": 5.6e+19, "conduction_bottom_at": "A", "distance_to_the_next_conduction_band_eV": 0.55, "hole_mass_mₑ": 16, "hole_masses_by_direction_mₑ": {"in the ab plane": 13, "along c": 33}, "hole_density_of_states_mass_mₑ": 18, "effective_density_of_valence_states_at_300_K_per_cm3": 1.9e+21, "valence_top_at": "near k = (0.65, −0.32, 0.26)", "distance_to_the_next_valence_band_eV": 2.23}, "structure": {"cell": {"a": 5.294, "c": 6.139}, "sites": [["Rb", "1a", 0, 0, 0], ["Li", "1d", "1/3", "2/3", 0.5], ["Se", "1f", "2/3", "1/3", 0.5], ["F", "6l", 0.3843, 0.013, 0.6799]], "relaxed_in": "r²SCAN", "starting_structure": "a calculated one from the Alexandria database"}, "ground_state": {"method": "r²SCAN", "program": "dft", "energy_above_hull_meV_per_atom": 100, "magnetic_order": "none"}, "run_times": {"this_property": ["r²SCAN single point with band energies, 3 runs (9 atoms, 81 k-points): from 10 s (bands at 1 k-point) to 24 s (bands at 118 k-points) on 4 vCPUs (Intel Xeon), summing to 50 s.", "r²SCAN single point with band energies, 2 runs (9 atoms, 81 k-points, bands at 320 k-points): 10 to 15 s each on 16 vCPUs (Intel Xeon).", "BoltzTraP2, band interpolation and Boltzmann transport (9 atoms, 3 bands, 133 irreducible k-points): 3 s on 4 vCPUs (AMD EPYC).", "Together these used 10 vCPU-minutes."]}}